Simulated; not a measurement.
{"material": "Pm-3m LaSn₃(100) on Fm-3m TaN(100)", "family": "joints between two conductors", "design": {"substrate": "TaN Fm-3m", "film": "LaSn3", "fit": 1}, "method": "One abrupt interface between two stoichiometric slabs in vacuum, at 0 K, with the film strained to the substrate. Indices are on the axes of each space group's standard setting. Each crystal was relaxed beforehand in r²SCAN+rVV10 in VASP. The learned potential PET-MAD ranked its faces and endings, and with D3 chose the arrangement, and but for magnetic metals and some other magnets set the film's thinning and inner displacements and each slab's far face, which DFT holds as they are. r²SCAN+rVV10 in our DFT code (PAW, 480 eV, dipole correction) relaxed up to 6 Å on each side of the interface, and the same atoms of each slab alone, for up to three pairs of endings. The values are those of the pair with the highest work of separation less the cost of its two cuts, which is the potential's less what the bare slabs gain in DFT.", "check_against_measurements": {"summary": "The works were compared with published values for 30 pairs. The 6 pairs of solid elements, whose values rest on estimated surface energies, were 0.27 J/m² off (root mean square), but the 24 of a metal on a carbide, nitride or boride, mostly measured as liquid drops and then raised by 28% (the median by which the solid metals' calculated surface energies exceed their liquids' measured surface tensions), were 1.3 J/m² too high on average, and their differences hardly beat predicting none (1.15 against 1.26 J/m²). The work functions of 41 faces, nearly all of elements, were 0.31 eV off, and 0.11 eV too low on average. Works between other compounds, and the distance, are unchecked. About a fifth of the library was added after this comparison: most of its magnets, ordered alloys and semimetals, every crystal of over 24 atoms, and those with Pr, Nd or a noble gas.", "properties": {"work of separation": {"bar": "missed, with an error in a change of 1.18 J/m², against a bar of 0.45 and 1.44 for predicting no change", "least_change_taken_as_resolved": "1.45 J/m²"}, "contact potential": {"bar": "missed, with an error in a change of 0.41 eV, against a bar of 0.30 and 0.82 for predicting no change", "least_change_taken_as_resolved": "0.45 eV"}}}, "warnings": ["Nothing tests how far the two crystals would react in time, or whether this interface could be grown. Other faces, endings or oxygen contents can give very different values."], "substrate": {"formula": "TaN", "space_group": "Fm-3m", "lattice_lengths_A": [4.389, 4.389, 4.389], "face": "(100)", "cells_in_the_ending": 1, "outer_planes_before_relaxing": "TaN, TaN at 2.2 Å", "on_the_relaxed_bare_face": "each element's outermost atom lies at a depth of 0.0 Å for N and 0.4 Å for Ta", "bare_work_function_eV": 3.17}, "film": {"formula": "LaSn3", "space_group": "Pm-3m", "lattice_lengths_A": [4.781, 4.781, 4.781], "face": "(100)", "cells_in_the_ending": 1, "outer_planes_before_relaxing": "LaSn, Sn₂ at 2.4 Å", "on_the_relaxed_bare_face": "each element's outermost atom lies at a depth of 0.0 Å for Sn and 0.1 Å for La", "note": "The lattice lengths are the unstrained crystal's, and the bare levels the strained film's.", "bare_work_function_eV": 3.27}, "fit": "2 cells of LaSn₃(100) on 5 of TaN(100), with [01-1] along [01-3], in 48.1 Å² and 84 atoms; the film is strained by +2.6% and +2.6% in the plane and −2.5% along its normal", "values": {"work_of_separation_J_per_m2": 1.5, "shortest_distance_across_A": 2.57, "contact_potential_eV": 0.1}, "standard_errors": {"work_of_separation_J_per_m2": 0.02, "contact_potential_eV": 0.57, "shortest_distance_across_A": 0.18}, "definitions": {"work_of_separation_J_per_m2": "The energy to part the interface into two relaxed slabs, with the film still strained.", "shortest_distance_across_A": "The shortest distance between an atom of the substrate and one of the film.", "contact_potential_eV": "The film's work function less the substrate's, on the bare faces that join.", "standard_errors": "Rough allowances for tied endings, a field in a slab, charge in r²SCAN's bands or a semimetal's gap on the k-mesh. They aren't statistical, and leave out the method's own error."}, "search": ["the learned potential PET-MAD, with D3's dispersion, relaxed 32 placings of 2 pairs of endings, and has a work of separation of 1.28 J/m² for this one", "TaN ends, before relaxing and in one cell of its face, in TaN, TaN at 2.2 Å", "LaSn₃ ends, before relaxing and in one cell of its face, in LaSn, Sn₂ at 2.4 Å"], "other_endings": ["in the same DFT with LaSn₃ ending in Sn₂, LaSn at 2.4 Å, which ranks 0.04 J/m² behind: contact potential +1.24 eV and work of separation 1.45 J/m², with a bare work function of 4.41 eV for LaSn₃ and Sn–Ta nearest across (its joined cell's furthest atom, of Sn, moved 0.61 Å)", "another pair of endings ties with the first, in this ranking or in the potential's alone, so its values could have come first"], "bonding": "shortest distance across 2.57 Å (La–N, the film's atom first); contacts within 1.17 times their covalent radii and 0.7 Å of both atoms' shortest: La–N 4.2 per nm² at 2.57–2.58 Å, Sn–Ta 8.3 per nm² at 3.03–3.32 Å", "structure": {"cell_A": [[3.103, 6.206, 0.0], [-6.206, 3.103, 0.0], [0.0, 0.0, 40.32]], "symbols": "Ta N Ta N Ta N Ta N Ta N Ta N Ta N Ta N Ta N Ta N Ta N Ta N Ta N Ta N Ta N Ta N Ta N Ta N Ta N Ta N Ta N Ta N Ta N Ta N Ta N Ta N Ta N Ta N Ta N Ta N Sn Sn La Sn Sn Sn La Sn Sn Sn La Sn Sn Sn La Sn Sn Sn La Sn Sn Sn La Sn", "substrate_atoms": 60, "positions_from_the_learned_potential_A": [[-1.83, 4.55, 7.68], [-3.38, 3.0, 7.32], [-3.34, 3.02, 9.6], [-1.79, 4.58, 9.85], [-1.84, 4.57, 12.07], [-3.4, 3.01, 11.86], [-3.28, 3.0, 14.06], [-1.73, 4.57, 14.33], [-1.74, 4.58, 16.54], [-3.25, 3.04, 16.3], [-3.36, 3.07, 18.64], [-1.78, 4.6, 18.74], [-1.83, 7.65, 7.68], [-3.38, 6.11, 7.32], [-3.34, 6.13, 9.6], [-1.79, 7.68, 9.85], [-1.84, 7.67, 12.07], [-3.4, 6.11, 11.86], [-3.26, 6.16, 14.06], [-1.76, 7.75, 14.38], [-1.72, 7.76, 16.61], [-3.28, 6.2, 16.3], [-3.4, 5.98, 18.51], [-1.76, 7.59, 18.84], [-4.93, 4.55, 7.68], [2.83, 6.11, 7.32], [2.87, 6.13, 9.6], [-4.89, 4.58, 9.85], [-4.95, 4.57, 12.07], [2.8, 6.11, 11.86], [2.92, 6.17, 14.06], [-4.79, 4.59, 14.34], [-4.83, 4.55, 16.56], [2.86, 6.15, 16.31], [2.99, 6.07, 18.55], [-4.96, 4.6, 18.79], [1.27, 4.55, 7.68], [-0.28, 3.0, 7.32], [-0.24, 3.02, 9.6], [1.31, 4.58, 9.85], [1.26, 4.57, 12.07], [-0.3, 3.01, 11.86], [-0.21, 2.97, 14.06], [1.32, 4.6, 14.31], [1.28, 4.6, 16.51], [-0.22, 2.96, 16.28], [-0.17, 3.21, 18.54], [1.44, 4.58, 18.7], [-1.83, 1.45, 7.68], [-0.28, 6.11, 7.32], [-0.24, 6.13, 9.6], [-1.79, 1.48, 9.85], [-1.84, 1.46, 12.07], [-0.3, 6.11, 11.86], [-0.25, 6.18, 14.06], [-1.76, 1.45, 14.37], [-1.8, 1.45, 16.61], [-0.26, 6.16, 16.3], [-0.16, 6.11, 18.58], [-1.71, 1.52, 18.79], [-4.62, 5.91, 33.0], [-3.09, 9.03, 33.0], [-0.76, 2.05, 30.48], [-3.85, 3.6, 30.93], [-4.64, 5.92, 28.27], [-3.08, 9.03, 28.27], [-0.76, 2.05, 25.94], [-3.86, 3.6, 25.94], [-4.64, 5.87, 23.56], [-3.05, 9.05, 23.74], [-1.02, 1.67, 21.32], [-3.73, 3.73, 21.56], [0.03, 7.46, 33.0], [-1.54, 4.38, 33.0], [-2.31, 6.7, 30.48], [0.8, 5.15, 30.93], [0.02, 7.48, 28.27], [-1.53, 4.37, 28.27], [-2.31, 6.7, 25.94], [0.8, 5.15, 25.94], [0.0, 7.56, 23.75], [-1.44, 4.36, 23.54], [-2.14, 6.95, 21.43], [0.62, 4.72, 21.2]], "relaxed_positions_A": [[-1.83, 4.55, 7.68], [-3.38, 3.0, 7.32], [-3.34, 3.02, 9.6], [-1.79, 4.58, 9.85], [-1.84, 4.57, 12.07], [-3.4, 3.01, 11.86], [-3.06, 3.17, 14.06], [-1.54, 4.74, 14.37], [-1.63, 4.67, 16.55], [-3.15, 3.13, 16.29], [-3.19, 3.04, 18.66], [-1.59, 4.68, 18.79], [-1.83, 7.65, 7.68], [-3.38, 6.11, 7.32], [-3.34, 6.13, 9.6], [-1.79, 7.68, 9.85], [-1.84, 7.67, 12.07], [-3.4, 6.11, 11.86], [-3.06, 6.31, 14.05], [-1.55, 7.84, 14.44], [-1.61, 7.79, 16.65], [-3.16, 6.29, 16.33], [-3.15, 6.0, 18.61], [-1.69, 7.72, 19.02], [-4.93, 4.55, 7.68], [2.83, 6.11, 7.32], [2.87, 6.13, 9.6], [-4.89, 4.58, 9.85], [-4.95, 4.57, 12.07], [2.8, 6.11, 11.86], [3.14, 6.29, 14.06], [-4.63, 4.73, 14.37], [-4.7, 4.66, 16.58], [3.02, 6.23, 16.35], [3.11, 6.22, 18.56], [-4.78, 4.71, 18.8], [1.27, 4.55, 7.68], [-0.28, 3.0, 7.32], [-0.24, 3.02, 9.6], [1.31, 4.58, 9.85], [1.26, 4.57, 12.07], [-0.3, 3.01, 11.86], [0.01, 3.16, 14.06], [1.55, 4.73, 14.34], [1.42, 4.66, 16.54], [-0.08, 3.07, 16.31], [-0.04, 3.36, 18.61], [1.59, 4.71, 18.69], [-1.83, 1.45, 7.68], [-0.28, 6.11, 7.32], [-0.24, 6.13, 9.6], [-1.79, 1.48, 9.85], [-1.84, 1.46, 12.07], [-0.3, 6.11, 11.86], [0.02, 6.31, 14.05], [-1.55, 1.61, 14.42], [-1.64, 1.57, 16.66], [-0.08, 6.23, 16.31], [-0.03, 6.37, 18.63], [-1.5, 1.63, 18.96], [-4.55, 6.25, 33.27], [-3.02, 9.38, 33.26], [-0.68, 2.39, 30.74], [-3.78, 3.94, 31.19], [-4.56, 6.27, 28.53], [-3.01, 9.37, 28.53], [-0.68, 2.39, 26.2], [-3.79, 3.94, 26.2], [-4.62, 6.26, 23.7], [-2.97, 9.4, 23.93], [-0.95, 1.91, 21.45], [-3.67, 4.26, 21.39], [0.1, 7.8, 33.27], [-1.47, 4.72, 33.26], [-2.23, 7.05, 30.74], [0.87, 5.5, 31.19], [0.09, 7.82, 28.53], [-1.46, 4.72, 28.53], [-2.23, 7.05, 26.2], [0.87, 5.5, 26.2], [0.07, 7.92, 23.92], [-1.44, 4.69, 23.61], [-2.1, 7.36, 21.54], [0.66, 5.0, 21.26]], "largest_force_eV_per_A": 0.029}, "run_times": ["structure search with the learned potential PET-MAD and D3 (84 atoms): 178 s on 16 vCPUs (AMD EPYC).", "r²SCAN+rVV10 relaxation of a slab in our DFT code, 6 runs (24 to 84 atoms): 26 to 297 s each on 16 vCPUs (AMD EPYC).", "r²SCAN+rVV10 single point of a slab in our DFT code, 5 runs (24 to 84 atoms): 20 to 229 s each on 16 vCPUs (AMD EPYC, Intel Xeon)."]}